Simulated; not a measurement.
{"formula": "LaMnSb3", "space_group": "Pbcm", "property": "Bader charges", "method": {"name": "r²SCAN+rVV10, with Bader's analysis of the density", "program": "our DFT code", "known_error": "In our tests on over 100 crystals, our DFT code's and VASP's mean charges of an element differed by 0.01 e in the median, and by about 0.3 e at most, in perchlorates, where our DFT code's match a calculation with all the electrons."}, "notes": ["Sites are numbered by element in the order of the structure's list, and are given only where an element's atoms differ by 0.05 e or more.", "A Bader charge is not an oxidation state: in a salt it's usually smaller, and in an alloy it also counts how the atoms share the space.", "Our own script averages the atoms' charges, and gives any maximum of the density on a bond between two like atoms of a non-metal or metalloid to those atoms.", "Electrons between the atoms, as in an electride, count as an atom's unless the density has a maximum there.", "The values leave out spin–orbit coupling.", "The remaining notes are on the crystal's structure and ground state.", "r²SCAN+rVV10 can give a metal moments that are too large, or that the real one lacks, and can choose the wrong order."], "caution": "The crystal's structure or ground state is in some doubt; see the notes after the results.", "structure": {"cell": {"a": 13.378, "b": 6.277, "c": 6.193}, "sites": [["La", "4d", 0.1903, 0.0047, 0.25], ["Mn", "4c", 0.5884, 0.25, 0], ["Sb", "4c", 0.9985, 0.25, 0], ["Sb", "4d", 0.2795, 0.5083, 0.25], ["Sb", "4d", 0.4352, 0.1059, 0.25]], "relaxed_in": "r²SCAN+rVV10", "starting_structure": "a calculated one from the Open Quantum Materials Database"}, "values": {"mean_charges_e": {"La": 1.49, "Mn": 0.57, "Sb": -0.69}, "charges_of_unlike_sites_e": {"Sb1": -0.61, "Sb2": -1.01, "Sb3": -0.44}, "mean_basin_volumes_Å3": {"La": 23.0, "Mn": 13.3, "Sb": 31.2}}, "ground_state": {"method": "r²SCAN+rVV10", "program": "our DFT code", "energy_above_hull_meV_per_atom": 11, "magnetic_order": "ferromagnetic", "kind_of_order_is_decided_in_this_method": false}, "notes_on_the_results": {"notes": ["The remaining notes are on the crystal's structure and ground state.", "The magnetic order is undecided, since the lowest states are too close to rank with confidence."]}, "run_times": {"this_property": ["Our DFT code, r²SCAN+rVV10 single point with Bader charges (20 atoms, 160 k-points, spin-polarised): 3.5 min on 16 vCPUs (Intel Xeon)."]}}